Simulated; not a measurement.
{"title": "A matched pair for the selective deposition of Ru: Ru(EtCp)₂, with aniline as the inhibitor, on NiAl(110) and on SiOCH", "precursor": "Ru(EtCp)₂ [bis(ethylcyclopentadienyl)ruthenium]", "inhibitor": "aniline", "series": ["Selective deposition: Ru(EtCp)₂ [bis(ethylcyclopentadienyl)ruthenium], after aniline, on two surfaces. The first is each member in turn, and the second is methylated amorphous SiO₂ (a model of SiOCH), with 2.8 Si–CH₃ and 1.4 OH per nm²"], "method": "Plane-wave PAW DFT, on periodic slabs. Learned potentials quenched any glass and proposed the poses and paths, and r²SCAN+rVV10 refined the lowest, so it gives the structures, bond lengths and charges. The other functionals' energies are single points on those structures, with hybrids only where the slab has a gap. A lower pose or path may exist, and only a few sorts of first reaction were searched. On a layer those were up to three sorts at what is left of the surface, and one attack on the inhibitor.", "known_errors": "Such calculations failed our test of whether they predict a measured selectivity. A kinetic rule, which we fixed beforehand, turned their energies into a call of growth on one surface, on the other, or with no selectivity. It was right for 22 of 50 published cases (44%), where always saying “no selectivity” is right for 25. Of the 25 selective cases it got 6 and had 3 backwards, and it called 9 of the other 25 selective. Where all the functionals agreed it was right for 19 of 38. On 24 further cases it got 11, as does that same guess. This tests the slabs, the energies and that rule together, and says nothing of any one energy's accuracy. The simpler comparisons of rates that are given here weren't tested themselves, and neither they nor the methods' agreement should be read as a forecast of whether or where a film grows. Each surface is one small, ideal patch, which is taken to stay as it is. A rate is that of the most reactive site that was found, however scarce, so a face with few such sites can seem as reactive as one with many. Steps, grain boundaries, dirt, later reactions, the precursor's decomposition in the gas and the growth of nuclei are left out, so a ratio of first steps' rates isn't a film's selectivity. This method's transition states missed our check against measurements: r²SCAN+rVV10 put 18 of 19, mostly of small molecules on silicon and metals, lower against the gas than experiments do, and was off by 0.38 eV on average (76% of their mean size, or 3.7 decades in a rate at 250 °C), and rev-vdW-DF2 by 0.30 eV (59%). A second check judged r²SCAN+rVV10's mean errors by pass marks that we fixed beforehand. Its measurements are mostly of small molecules, and its desorptions mostly of weakly bound ones, near 200 K. The 55 free-energy barriers to desorption from metals were 22% off, mostly too high, which passes, but is no better than guessing one value for all (rev-vdW-DF2 was 30% off, mostly too low, and misses). Without Au and Ag r²SCAN+rVV10's error is 32%, which would miss. The 31 on bare oxides and graphite were 18% off, which passes (rev-vdW-DF2 was 29% off, and misses). The 20 prefactors of desorption were 1.5 decades off, mostly too high, which only just passes, but is no better than guessing one value for all. The 16 free-energy barriers to a first reaction on metals were 26% off, mostly too low, which misses (rev-vdW-DF2 was 26% off, mostly too low, and misses). The 14 free-energy barriers to a layer's decomposition on metals were 51% off, mostly too high, which misses, and is no better than guessing one value for all (rev-vdW-DF2 was 50% off, and misses). The worst was four times too high, in a perfect layer that left its fragments no free site, and 3 more layers gave no value. The 10 chances that a precursor reacts at a collision were 4.2 decades off, too high in 8, which misses, and is no better than guessing one value for all (rev-vdW-DF2 was 4.0 decades off, too high in 8, and misses). About half of those references are our estimates from the dose that saturates a face, whereas the calculation is for its best site. The 12 chances that H₂ or CH₄ reacts at a collision with a metal were 1.6 decades off, too high in 12, which passes (rev-vdW-DF2 was 1.0 decades off, too high in 10, and passes). The 43 full layers' densities were 27% off, which misses. On metals the outcome was right for 42 of 43 molecules that react on heating, and 18 of 27 that leave whole, which misses. Another 5 of its slowest cases hadn't ended. No rate was checked for a precursor of Mo, Ru or Hf, on a native oxide, or for any precursor on a layer. The SiOCH slab may not be in its lowest form. ", "definitions": "Energies are electronic ones, in eV, with no zero-point term. A binding energy, a top and a reaction energy count from the surface and the molecule apart, and are negative where they lie lower. A reaction's top is its highest saddle, or what stands in for one, and its products may lie higher still. Its barrier is that top above the whole molecule's bound state, as it's given. No barrier was searched between that state and the gas or a path's start, so the desorption barrier is taken as the binding's size. A reaction's values are those of the site where its path was followed, and its product may lie lower at another. A table of the fastest reaction's rates takes each method's own fastest at each temperature. But on a layer each reaction's way in from the gas was followed too, and gives the top where it's the harder step. A star marks what is bound to the surface, and ·H a molecule or ligand that has taken up a hydrogen.", "rates": {"about": "Rates are by transition-state theory, from each named method's energies on r²SCAN+rVV10's structures, with a value for each temperature. The spread is the range of the methods' logarithms. rev-vdW-DF2 and optB88-vdW are close kin, so their agreement shows little. Gases are ideal, with their translation, rigid rotation, symmetry number and spin. Calculated vibrations are r²SCAN+rVV10's harmonic ones, of the whole molecule and of the surface's light atoms that it engages. A small imaginary one counts as real, and any under 50 cm⁻¹ is raised to that. Estimated vibrations come from a rule of ours, which turns a gas's rigid motions into soft vibrations and is fitted to calculated ones, so their prefactors are only typical ones. On 919 calculated states, most of them outside that fit, it misses the free energy's thermal part by 12% on average (about 13-fold in a rate at 280 °C), and by far more with bulky ligands, so it's shifted to match a like calculated state where there is one. For a bulky precursor that is bonded or reacting on an insulator's layer, that shift instead comes from fits of ours to how tightly its structure is held, made on about 4,000 calculated states. With each face left out in turn, they miss those states' thermal part by 5% on average (about threefold in a rate at 250 °C). They're less sure in the most crowded states, and at a top that is no saddle. On a conductor's layer the same fits are used, and are less sure, since they were made on insulators. They're corrected there by half of their mean miss on the clean face, for that precursor or else for others. Every site is taken to cover 0.2 nm², to match the calculated one, to ignore its neighbours and to trap each molecule that strikes it while it's empty. Desorption follows from that by detailed balance. “At once” marks a constant over kT/h, about 10¹³ s⁻¹, where this theory fails and no spread is given. A reaction's rate is how fast an unreacted site is converted for good, if that were its only reaction. A product can fall back until its by-product leaves, or until a further step uses it up, which is assumed to take a second. Only the time that a site spends unreacted is counted, so a rate can exceed that step's. An H atom that splits off an arriving molecule on a metal is assumed not to return. The rate includes the wait for a molecule, so it can't exceed the collisions, and methods that all reach that limit may still differ on the barrier. Tunnelling, other conformers and a weakly bound molecule's free gliding are left out, so the spread isn't the whole error. These are single steps on an ideal face, and not rates of growth.", "celsius": [150, 250, 350], "pressures_Pa": {"precursor": 10, "inhibitor": 100}}, "surfaces": {"NiAl(110)": {"is": "bare NiAl(110)", "work_function_eV": {"r²SCAN+rVV10": 4.87}}, "SiOCH": {"is": "methylated amorphous SiO₂ (a model of SiOCH), with 2.8 Si–CH₃ and 1.4 OH per nm²", "note": "This is one patch of 1.5 nm² of one glass, whose sites differ from each other and from other patches'. It has strained small rings, and hollows about 5 Å deep. Its methyls are all on top, where a real low-k film also has them inside, and often pores.", "slab's_band_edges_from_the_vacuum_eV": {"r²SCAN+rVV10": {"highest_filled": -7.73, "lowest_empty": -1.43}, "HSE06-D3(BJ)": {"highest_filled": -8.57, "lowest_empty": -1.24}}}}, "precursor_on_the_clean_surfaces": {"NiAl(110)": {"cell": "0.92 nm², 64 atoms before the gas, 3×3 k-points and 510 eV", "doubts": ["Some of these results are doubtful; see the notes after them."], "whole_molecule": {"held_by": "no bond or hydrogen bond, going by distances", "shortest_distances_Å": {"its H to the face's Ni": 2.37}, "bader_charge_of_the_bound_molecule_e": -0.06, "binding_energy_eV": {"r²SCAN+rVV10": -0.92, "rev-vdW-DF2": -0.86, "optB88-vdW": -1.09, "spread": "0.23 eV (25%)"}, "vibrations": "calculated", "desorption": {"log10_prefactor_per_second_at_250_C": 16.9, "log10_rate_constant_per_second": {"r²SCAN+rVV10": [6.8, 8.8, 10.1], "rev-vdW-DF2": [7.6, 9.4, 10.6], "optB88-vdW": [4.9, 7.2, 8.7], "spread": [2.7, 2.2, 1.9]}}}, "fastest_reaction_by_r²SCAN+rVV10_at_250_C": {"equation": "Ru(EtCp)₂ → C₁₄H₁₇Ru* + H*, by C–H scission", "doubts": ["Some of these results are doubtful; see the notes after them."], "sort": "scission of one of its C–H bonds", "lengths_at_its_top_Å": {"C–H, parting": 1.69}, "bader_charge_of_the_gas's_atoms_at_its_end_e": -0.86, "reaction_energy_eV": {"r²SCAN+rVV10": -0.88, "rev-vdW-DF2": -0.64, "optB88-vdW": -0.71, "spread": "0.24 eV (27%)"}, "vibrations": "calculated", "log10_prefactor_per_second_at_250_C": 12.7, "notes_on_the_results": {"doubts": ["By r²SCAN+rVV10 at 250 °C its H could return within a second, so its rate holds only if that H is carried off.", "On its path the molecule comes near its periodic image, so the values include that contact.", "Its reaction energy is that of a lower form of the product, to which no way was calculated."]}}, "other_reactions": [{"equation": "Ru(EtCp)₂ → Ru(EtCp)* + EtCp*", "doubts": ["Some of these results are doubtful; see the notes after them."], "r²SCAN+rVV10": {"reaction_energy_eV": -0.51}, "notes_on_the_results": {"doubts": ["On its path the molecule comes near its periodic image, so the values include that contact.", "A path with a saddle 0.41 eV lower was passed over, for its poorer product or its other stages.", "Its reaction energy is that of a lower form of the product, to which no way was calculated."]}}], "notes_on_the_results": {"doubts": ["The bound molecule comes within 2.9 Å of its periodic image, so its energy includes that contact."]}}, "SiOCH": {"cell": "1.45 nm², 109 atoms before the gas, 1×1 k-points and 540 eV", "whole_molecule": {"held_by": "no bond or hydrogen bond, going by distances", "shortest_distances_Å": {"its C to the face's H": 2.1}, "bader_charge_of_the_bound_molecule_e": 0.03, "binding_energy_eV": {"r²SCAN+rVV10": -0.84, "rev-vdW-DF2": -0.77, "optB88-vdW": -1.1, "HSE06-D3(BJ)": -0.97, "ωB97M-V": -0.9, "spread": "0.33 eV (39%)"}, "vibrations": "calculated", "desorption": {"log10_prefactor_per_second_at_250_C": 17.3, "log10_rate_constant_per_second": {"r²SCAN+rVV10": [8.6, 10.3, 11.4], "rev-vdW-DF2": [9.3, 10.9, 11.9], "optB88-vdW": [5.5, 7.8, 9.3], "HSE06-D3(BJ)": [7.0, 9.0, 10.3], "ωB97M-V": [7.8, 9.6, 10.8], "spread": [3.8, 3.1, 2.6]}}}, "fastest_reaction_by_r²SCAN+rVV10_at_250_C": {"equation": "O–H* + Ru(EtCp)₂ → O–Ru(EtCp)* + EtCpH", "doubts": ["Some of these results are doubtful; see the notes after them."], "sort": "exchange of its EtCp with the face's O–H", "lengths_at_its_top_Å": {"O–H, parting": 1.24, "H–C, forming": 1.35, "Ru–O, forming": 2.17}, "reaction_energy_with_the_by_product_in_the_gas_eV": {"r²SCAN+rVV10": 1.98, "rev-vdW-DF2": 1.89, "optB88-vdW": 1.57, "HSE06-D3(BJ)": 1.96, "ωB97M-V": 2.02, "spread": "0.45 eV (23%)"}, "desorption_barrier_of_the_by_product_eV": {"r²SCAN+rVV10": 1.73, "rev-vdW-DF2": 1.62, "optB88-vdW": 1.71, "HSE06-D3(BJ)": 1.57, "ωB97M-V": 1.57, "spread": "0.16 eV (9%)"}, "vibrations": "calculated", "log10_prefactor_per_second_at_250_C": 12.2, "notes_on_the_results": {"doubts": ["A stretch of its way has no located saddle, and a higher one may lie there."]}}}}, "inhibitor_on_the_clean_surfaces": {"NiAl(110)": {"cell": "0.92 nm², 64 atoms before the gas, 3×3 k-points and 510 eV", "whole_molecule": {"held_by": "1 bond between its N and the face's Al", "shortest_distances_Å": {"its N to the face's Al": 2.16}, "its_most_stretched_bond": "N–C, by 3%", "bader_charge_of_the_bound_molecule_e": -0.07, "binding_energy_eV": {"r²SCAN+rVV10": -1.1, "rev-vdW-DF2": -0.98, "optB88-vdW": -1.07, "spread": "0.12 eV (11%)"}, "vibrations": "calculated", "desorption": {"log10_prefactor_per_second_at_250_C": 17.5, "log10_rate_constant_per_second": {"r²SCAN+rVV10": [5.8, 8.1, 9.6], "rev-vdW-DF2": [7.2, 9.2, 10.5], "optB88-vdW": [6.1, 8.3, 9.8], "spread": [1.4, 1.1, 0.9]}}}, "fastest_reaction_by_r²SCAN+rVV10_at_250_C": {"equation": "aniline → NHPh* + H*, by N–H scission", "doubts": ["Some of these results are doubtful; see the notes after them."], "sort": "scission of its N–H bond", "lengths_at_its_top_Å": {"N–H, parting": 1.52}, "bader_charge_of_the_gas's_atoms_at_its_end_e": -1.18, "vibrations": "calculated", "log10_prefactor_per_second_at_250_C": 13.1, "notes_on_the_results": {"doubts": ["By r²SCAN+rVV10 at 250 °C its H could return within a second, so its rate holds only if that H is carried off."]}}, "other_reactions": [{"equation": "aniline → C₆H₆N* + H*, by C–H scission"}]}, "SiOCH": {"cell": "1.45 nm², 109 atoms before the gas, 1×1 k-points and 540 eV", "whole_molecule": {"held_by": "1 hydrogen bond between its N and the face's H and 1 hydrogen bond between its H and the face's O", "shortest_distances_Å": {"its N to the face's H": 1.87, "its H to the face's O": 2.24}, "bader_charge_of_the_bound_molecule_e": 0.06, "binding_energy_eV": {"r²SCAN+rVV10": -0.93, "rev-vdW-DF2": -0.91, "optB88-vdW": -1.13, "HSE06-D3(BJ)": -1.05, "ωB97M-V": -0.98, "spread": "0.22 eV (24%)"}, "vibrations": "calculated", "desorption": {"log10_prefactor_per_second_at_250_C": 17.6, "log10_rate_constant_per_second": {"r²SCAN+rVV10": [7.8, 9.7, 10.9], "rev-vdW-DF2": [8.1, 9.9, 11.1], "optB88-vdW": [5.4, 7.8, 9.3], "HSE06-D3(BJ)": [6.3, 8.5, 9.9], "ωB97M-V": [7.2, 9.2, 10.5], "spread": [2.7, 2.1, 1.8]}}}, "fastest_reaction_by_r²SCAN+rVV10_at_250_C": {"equation": "aniline → NHPh* + H*, by N–H scission, opening one of the face's Si–O bonds", "doubts": ["Some of these results are doubtful; see the notes after them."], "sort": "scission of its N–H bond", "lengths_at_its_top_Å": {"N–H, parting": 1.48, "O–Si, parting": 1.95, "H–O, forming": 1.08, "N–Si, forming": 1.84}, "bader_charge_of_the_gas's_atoms_at_its_end_e": -0.11, "vibrations": "calculated", "log10_prefactor_per_second_at_250_C": 12.2, "notes_on_the_results": {"doubts": ["By r²SCAN+rVV10 at 250 °C its product mostly falls back, so its rate rests on the assumed further step, and would be higher if that is quicker."]}}, "other_reactions": [{"equation": "OH* + aniline → NHPh* + H₂O", "r²SCAN+rVV10": {"reaction_energy_with_the_by_product_in_the_gas_eV": 0.24}}]}}, "inhibitor_layers": {"NiAl(110)": {"form": "a layer of C₆H₆N from aniline, held by N–Al bonds (aniline → C₆H₆N* + ½ H₂)", "molecules_in_the_cell": 4, "molecules_per_nm2": 4.3, "height_Å": 6.2, "bonds_to_the_face": {"N–Ni": {"for_each_molecule": 0.8, "mean_Å": 2.08}, "N–Al": {"for_each_molecule": 1.0, "mean_Å": 1.93}}, "share_of_the_face_hidden_from_above": 0.98, "widest_opening_from_above_Å": 0.6, "widest_opening_with_one_missing_Å": 2.7, "energy_of_adding_the_first_eV": {"r²SCAN+rVV10": -0.54, "rev-vdW-DF2": -0.46, "optB88-vdW": -0.57, "spread": "0.11 eV (20%)"}}, "SiOCH": {"form": "a layer of C₆H₆N and H from aniline, held by N–Si bonds, in which each molecule has opened one of the face's own bonds (aniline → C₆H₆N* + H*)", "doubts": ["Some of these results are doubtful; see the notes after them."], "height_Å": 5.3, "bonds_to_the_face": {"N–Si": {"for_each_molecule": 1.0, "mean_Å": 1.73}}, "hydrogen_bonds": {"the face's O–H to its N": {"for_each_molecule": 0.2, "mean_Å": 1.81}}, "share_of_the_face_hidden_from_above": 0.88, "widest_opening_from_above_Å": 2.2, "widest_opening_with_one_missing_Å": 3.1, "face's_protons_left_in_the_cell": {"O–H": 8}, "energy_of_adding_the_first_eV": {"r²SCAN+rVV10": -0.95, "rev-vdW-DF2": -0.88, "optB88-vdW": -1.04, "HSE06-D3(BJ)": -1.04, "ωB97M-V": -0.98, "spread": "0.16 eV (17%)"}, "notes_on_the_results": {"doubts": ["By r²SCAN+rVV10 this form wouldn't be taken up in 100 s at 100 Pa and then stay for a second, between 100 and 300 °C, so the layer may not form.", "Its first molecule's energy is -0.95 eV in r²SCAN+rVV10, where the separate calculation of its reactions on the clean face gave -0.54, at another site or in another pose or cell.", "The layer with a hole lies 0.5 eV above the best packing of as many molecules, and one of its face's atoms is 3.3 Å from its place on the clean face. So the hole may be more reactive than a site that was never filled."]}}}, "precursor_on_a_full_layer": {"NiAl(110)": {"cell": "0.92 nm², with 116 atoms in the slab and its layer, 2×2 k-points and a cutoff of 510 eV", "not_searched": ["The clean face's reaction Ru(EtCp)₂ → Ru(EtCp)* + EtCp* wasn't searched here."], "whole_molecule": {"held_by": "no bond or hydrogen bond, going by distances", "shortest_distances_Å": {"its H to an inhibitor's H": 2.13}, "height_of_its_Ru_above_the_undisturbed_layer's_highest_heavy_atom_Å": 2.8, "bader_charge_of_the_bound_molecule_e": 0.0, "binding_energy_eV": {"r²SCAN+rVV10": -0.76, "rev-vdW-DF2": -0.69, "optB88-vdW": -1.02, "spread": "0.33 eV (43%)"}, "vibrations": "estimated", "desorption": {"log10_prefactor_per_second_at_250_C": 18.2, "log10_rate_constant_per_second": {"r²SCAN+rVV10": [10.6, 12.1, 13.0], "rev-vdW-DF2": [11.3, 12.7, "at once"], "optB88-vdW": [7.4, 9.5, 10.9], "spread": [3.9, 3.2, null]}}}}, "SiOCH": "It wasn't calculated, since this layer isn't shown to stay at any of these temperatures, by any of the methods."}, "precursor_on_a_layer_with_one_molecule_missing": {"NiAl(110)": {"cell": "0.92 nm², with 103 atoms in the slab and its layer, 2×2 k-points and a cutoff of 510 eV", "doubts": ["Some of these results are doubtful; see the notes after them."], "not_searched": ["The clean face's reaction Ru(EtCp)₂ → Ru(EtCp)* + EtCp* wasn't searched here."], "whole_molecule": {"held_by": "no bond or hydrogen bond, going by distances", "shortest_distances_Å": {"its H to an inhibitor's H": 2.16}, "height_of_its_Ru_above_the_undisturbed_layer's_highest_heavy_atom_Å": 1.9, "bader_charge_of_the_bound_molecule_e": 0.0, "binding_energy_eV": {"r²SCAN+rVV10": -0.86, "rev-vdW-DF2": -0.77, "optB88-vdW": -1.08, "spread": "0.31 eV (36%)"}, "vibrations": "estimated", "desorption": {"log10_prefactor_per_second_at_250_C": 18.2, "log10_rate_constant_per_second": {"r²SCAN+rVV10": [9.3, 11.0, 12.2], "rev-vdW-DF2": [10.4, 11.9, 12.9], "optB88-vdW": [6.7, 8.9, 10.4], "spread": [3.7, 3.0, 2.5]}}}, "fastest_reaction_by_r²SCAN+rVV10_at_250_C": {"equation": "Ru(EtCp)₂ → C₁₄H₁₇Ru* + H*, by C–H scission", "doubts": ["Some of these results are doubtful; see the notes after them."], "sort": "scission of one of its C–H bonds", "lengths_at_its_top_Å": {"C–H, parting": 1.68}, "reaction_energy_eV": {"r²SCAN+rVV10": -0.13, "rev-vdW-DF2": 0.0, "optB88-vdW": -0.4, "spread": "0.40 eV (308%)"}, "vibrations": "estimated", "log10_prefactor_per_second_at_250_C": 12.1, "notes_on_the_results": {"doubts": ["By r²SCAN+rVV10 at 250 °C its H could return within a second, so its rate holds only if that H is carried off."]}}, "notes_on_the_results": {"doubts": ["The bound precursor comes within 2.8 Å of its periodic image, so its energy includes that contact."]}}, "SiOCH": "It wasn't calculated, since this layer isn't shown to stay at any of these temperatures, by any of the methods."}, "comparison": {"about": "These are calculated steps on ideal slabs, and no forecast of whether or where a film grows, even where the methods agree. A rule that we built on such steps called 22 of 50 published cases of selective deposition rightly (44%), where always saying “no selectivity” gets 25. What follows comes from the same states as the rates above. The precursor's uptake is how often an empty site gains it for at least a second. Where the bound molecule stays that long, every collision is assumed to count, less any that a calculated saddle before that state turns back. Otherwise it's the collisions times the chance of its likeliest reaction that leaves its central atom there. It has a range where a product can fall back or carry that atom off, or where the whole molecule, if it ignored its neighbours, would fill most sites but leaves within a second, as the further step that uses that state up takes a second or no time. Where r²SCAN+rVV10 has a by-product leave within that second, its calculated exit is the further step, and gives no range. By our own criterion the inhibitor stays where a lone molecule takes the layer's form within 100 s at 100 Pa, and then can't return to the gas within a second. A form that loses an H to a metal, or an acidic one to a bare metallic nitride's N or a metal's adsorbed O (whose hop to the metal is assumed), stays instead unless it's over 0.2 eV uphill in free energy, with that H adsorbed or gone as H₂ at 0.1 Pa, and always where we lack the H's energy. The layer is then taken to be complete, unless heat removes one of its molecules, or takes one over the top of a scission on a metal (other than a β hydrogen's), within a second, which may only thin it, and the precursor then has no rate. Nor has it where a form that wouldn't last crosses such a top, or loses one of two fragments other than H, sooner than it returns to the gas. Otherwise, where no form stays the surface is taken to be clean, though a few molecules may still break there, and where only another form does, whose layer wasn't calculated, the precursor has no rate. A layer is full by our own cut-off on what a further molecule gains, and a missing molecule's site is as it was before the inhibitor came. Further bonds, cross-links and reactions of a molecule's leftover ligands are left out, and only a few sorts of loss were searched. A form that has given off a by-product is assumed not to return, though on a hydroxylated oxide it might, by taking a neighbouring OH's proton.", "the_inhibitor's_fate": {"NiAl(110)": {"note": "These leave out its decomposition, which has no calculated rate.", "r²SCAN+rVV10": ["stays unless it decomposes", "stays unless it decomposes", "stays only if its by-product can't return"], "rev-vdW-DF2": ["stays unless it decomposes", "stays unless it decomposes", "doesn't stay"], "optB88-vdW": ["stays unless it decomposes", "stays unless it decomposes", "stays unless it decomposes"]}, "SiOCH": {"r²SCAN+rVV10": ["doesn't stay by the paths that were found", "doesn't stay by the paths that were found", "doesn't stay"], "rev-vdW-DF2": ["doesn't stay by the paths that were found", "doesn't stay by the paths that were found", "doesn't stay"], "optB88-vdW": ["doesn't stay by the paths that were found", "doesn't stay by the paths that were found", "doesn't stay"], "HSE06-D3(BJ)": ["doesn't stay by the paths that were found", "doesn't stay by the paths that were found", "doesn't stay"], "ωB97M-V": ["doesn't stay by the paths that were found", "doesn't stay by the paths that were found", "doesn't stay"]}}, "log10_of_the_precursor's_uptake_on_NiAl(110)_over_that_on_SiOCH": {"without the inhibitor": {"r²SCAN+rVV10": ["17.2 to 21.2", 16.5, 13.2], "rev-vdW-DF2": ["15.3 to 18.3", 13.9, 11.1], "optB88-vdW": ["11.5 to 15.2", 11.5, 9.0], "spread": [6.0, 5.0, 4.2]}}, "at_250_C": {"the inhibitor": "By r²SCAN+rVV10, on NiAl(110) the inhibitor stays unless it decomposes, and on SiOCH it doesn't stay by the paths that were found. On NiAl(110) the layer's form lasts only if the H that it loses is carried off. On NiAl(110) no rate is given for the layer's loss by heat or H₂. ", "without the inhibitor": "By r²SCAN+rVV10, on NiAl(110) the precursor is taken up by reacting (Ru(EtCp)₂ → C₁₄H₁₇Ru* + H*, by C–H scission), at about 10^2 s⁻¹. On NiAl(110) that holds only if the H that it loses doesn't return. On SiOCH the precursor is taken up by reacting (O–H* + Ru(EtCp)₂ → O–Ru(EtCp)* + EtCpH), at under 10^-10 s⁻¹. On SiOCH part of that reaction's way has no calculated top, so the rate may be too high. Its calculated uptake is at least tenfold faster on NiAl(110) by all 3 methods."}}, "run_times": {"about": "Measured hours of all the calculations that this pair draws on, most of which other records share. A card is a GPU.", "programs": ["dft", "dft", "PET-MAD-S 1.6.0", "simple-dftd3 1.7"], "r²SCAN+rVV10": {"core_hours": 824.48, "card_hours": 0.04}, "rev-vdW-DF2": {"core_hours": 67.33}, "optB88-vdW": {"core_hours": 73.13}, "HSE06-D3(BJ)": {"core_hours": 0.24, "card_hours": 0.1}, "ωB97M-V": {"core_hours": 0.56, "card_hours": 0.22}, "searches, and other runs": {"core_hours": 418.42, "card_hours": 0.2}}}